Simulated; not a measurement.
{"material": "amorphous Fe₇₆Si₁₃B₁₁", "nominal_atomic_percent": {"B": 11.0, "Fe": 76.0, "Si": 13.0}, "how_its_cells_were_made": "The learned potential PET-OMat-S 1.0 cooled 4 melts of about 100 atoms (starting temperature 2300 to 2600 K) at 64 to 73 K/ps, with its pressure corrected to DFT's, to 45% of their starting temperature, and then to 300 K in a few ps. VASP, in r²SCAN at one k-point, with collinear spin from a ferromagnetic start, then relaxed each glass's atoms and volume at 0 K. So fast a quench leaves more disorder than a real glass has, and the composition may really crystallise or unmix.", "cell": "Number 2 of 4. One cell's values scatter about the glass's.", "atoms_in_the_cell": {"B": 12, "Fe": 77, "Si": 13}, "structure": {"method": "A learned potential's quench, relaxed in r²SCAN by VASP.", "cubic_cell_side_angstrom": 10.437, "positions_angstrom": {"B": [[7.6, 6.98, 3.09], [0.16, 0.11, 1.65], [1.87, 0.25, 1.89], [0.45, 10.34, 5.63], [0.04, 4.18, 1.08], [10.14, 4.91, 8.14], [10.12, 6.36, 4.28], [8.66, 4.38, 0.94], [9.92, 7.5, 1.02], [0.72, 2.78, 0.24], [7.7, 2.43, 7.56], [2.47, 2.3, 8.17]], "Fe": [[6.86, 5.18, 2.05], [1.58, 4.1, 7.28], [5.24, 1.41, 0.41], [9.93, 5.09, 5.95], [7.22, 1.18, 4.27], [7.3, 1.15, 9.47], [8.27, 5.19, 4.15], [9.11, 0.56, 2.85], [0.68, 6.78, 7.86], [7.31, 5.19, 9.96], [2.73, 0.13, 8.33], [7.3, 9.18, 3.12], [2.31, 3.81, 1.45], [7.05, 9.63, 8.22], [5.72, 3.39, 6.55], [1.11, 8.71, 1.34], [4.73, 3.9, 0.36], [8.75, 6.54, 7.6], [6.87, 5.47, 6.16], [3.13, 9.4, 2.94], [0.71, 2.09, 2.3], [8.97, 0.82, 6.74], [9.36, 5.84, 2.12], [6.25, 3.26, 8.89], [5.74, 2.61, 2.5], [0.99, 10.42, 10.17], [7.33, 7.53, 9.25], [1.33, 4.57, 9.59], [2.68, 2.02, 10.25], [2.11, 8.01, 9.61], [5.29, 10.39, 2.47], [1.23, 6.08, 1.15], [8.92, 8.8, 7.12], [6.29, 9.22, 0.44], [8.43, 3.06, 2.85], [3.96, 4.93, 5.66], [1.73, 6.13, 5.54], [8.33, 7.38, 5.12], [9.96, 8.2, 9.49], [4.5, 5.33, 2.39], [7.21, 3.02, 0.62], [9.5, 8.13, 3.03], [3.58, 7.11, 3.99], [10.01, 1.82, 4.69], [6.05, 4.13, 4.21], [0.7, 9.89, 3.6], [3.52, 2.3, 6.3], [5.41, 7.79, 2.32], [1.27, 1.5, 6.58], [4.5, 1.8, 8.52], [9.41, 1.51, 0.54], [3.36, 5.82, 10.17], [6.29, 1.12, 6.94], [4.64, 9.77, 6.82], [0.25, 4.38, 3.42], [0.56, 1.82, 8.8], [4.59, 7.95, 8.82], [6.03, 6.81, 4.42], [1.3, 7.31, 3.32], [8.88, 9.53, 0.78], [4.39, 7.35, 6.22], [9.39, 3.45, 9.62], [0.29, 8.08, 5.56], [4.68, 1.01, 4.58], [8.06, 4.37, 7.83], [5.5, 5.69, 8.29], [7.79, 7.39, 1.11], [3.75, 3.95, 8.41], [2.55, 9.62, 5.41], [9.61, 5.88, 10.03], [3.73, 3.21, 3.86], [3.46, 1.55, 2.11], [2.14, 1.21, 4.23], [6.84, 9.55, 5.66], [8.06, 3.14, 5.52], [3.42, 9.84, 0.52], [0.67, 9.65, 7.64]], "Si": [[2.43, 5.18, 3.41], [9.32, 0.02, 8.99], [3.02, 6.02, 7.77], [7.26, 0.86, 1.58], [1.59, 3.45, 5.1], [9.0, 9.77, 4.82], [5.05, 10.2, 9.16], [5.55, 6.55, 0.29], [2.54, 8.3, 7.29], [3.18, 7.46, 1.47], [4.92, 9.03, 4.46], [9.85, 2.97, 7.11], [6.59, 7.66, 7.0]]}}, "density": {"method": "The volume that VASP's r²SCAN gave after the learned potential's quench.", "known_error": "Against 31 measured amorphous metals it was 3% high on average, and its root-mean-square error in a change was 9%.", "g_per_cm3": 7.0}}